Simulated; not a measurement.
{"formula": "Mg2TiAl5", "space_group": "I4/mmm", "property": "Bader charges", "method": {"name": "r²SCAN, with Bader's analysis of the density", "program": "our DFT code", "known_error": "In our tests on over 100 crystals, our DFT code's and VASP's mean charges of an element differed by 0.01 e in the median, and by about 0.3 e at most, in perchlorates, where our DFT code's match a calculation with all the electrons."}, "notes": ["Sites are numbered by element in the order of the structure's list, and are given only where an element's atoms differ by 0.05 e or more.", "A Bader charge is not an oxidation state: in a salt it's usually smaller, and in an alloy it also counts how the atoms share the space.", "Our own script averages the atoms' charges, and gives any maximum of the density on a bond between two like atoms of a non-metal or metalloid to those atoms.", "Electrons between the atoms, as in an electride, count as an atom's unless the density has a maximum there."], "structure": {"cell": {"a": 3.966, "c": 17.279}, "sites": [["Mg", "4e", 0, 0, 0.2504], ["Ti", "2a", 0, 0, 0], ["Al", "2b", 0, 0, 0.5], ["Al", "8g", 0, 0.5, 0.1177]], "relaxed_in": "r²SCAN", "starting_structure": "a calculated one from the Alexandria database"}, "values": {"mean_charges_e": {"Mg": 1.48, "Ti": 0.92, "Al": -0.78}, "charges_of_unlike_sites_e": {"Al1": -0.21, "Al2": -0.92}, "mean_basin_volumes_Å3": {"Mg": 6.6, "Ti": 12.4, "Al": 22.1}}, "ground_state": {"method": "r²SCAN", "program": "our DFT code", "energy_above_hull_meV_per_atom": 58, "magnetic_order": "none"}, "run_times": {"this_property": ["Our DFT code, r²SCAN single point with Bader charges (8 atoms, 675 k-points): 14 s on 4 vCPUs (Intel Xeon)."]}}